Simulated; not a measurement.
{"formula": "AlGeSe", "space_group": "R-3m", "property": "one free layer's structure and bands, and the energy to peel it off the crystal", "method": {"name": "r²SCAN+rVV10, with HSE06 for the gap that is marked so", "program": "dft", "known_error": "In our tests its exfoliation energies lay within the wide scatter of measurements for three crystals and 35% under the one measurement for a fourth, the gaps of 11 monolayers were on average a fifth narrower than tunnelling spectra give on a substrate (which itself narrows them), and the ionisation energies of three dichalcogenides were within 0.15 eV of the usual values on a substrate, so that with the narrow gaps their affinities came out 0.4 to 0.6 eV too large, while wide-gap BN's ionisation energy was 1.5 eV too small. Those tests were all without HSE06."}, "notes": ["The layer's values leave out spin–orbit coupling.", "The shortest contact between the crystal's layers is Se–Se.", "The layer was relaxed with about 14 Å of vacuum between its images, keeping its symmetry, and wasn't tested for distortions or unstable vibrations. Its cell is converged to about 0.3% by its stress, with any steps made between relaxations in fixed cells.", "The space group and the ground state are the bulk crystal's, as are the sizes of the errors in the later notes, though their warnings about the method hold for the layer too."], "caution": "Some of these results are doubtful; see the notes after them.", "structure": {"free_layer": {"layer_group_in_its_standard_setting": "p-3m1", "cell": {"a": 3.859, "b": 3.859, "gamma": 120.0}, "columns": ["element", "x", "y", "height_Å"], "atoms": [["Al", 0.3333, 0.6667, -2.892], ["Al", 0.6667, 0.3333, 2.892], ["Ge", 0.3333, 0.6667, -0.45], ["Ge", 0.6667, 0.3333, 0.45], ["Se", 0.0, 0.0, -3.963], ["Se", 0.0, 0.0, 3.963]], "relaxed_in": "r²SCAN+rVV10"}, "bulk_crystal": {"cell": {"a": 3.859, "c": 33.795}, "sites": [["Al", "6c", 0, 0, 0.2522], ["Ge", "6c", 0, 0, 0.18], ["Se", "6c", 0, 0, 0.3827]], "relaxed_in": "r²SCAN+rVV10", "starting_structure": "a calculated one, made by putting other elements into a structure from the Materials Project or the Crystallography Open Database and relaxing it with the learned potential PET-OMat"}}, "values": {"exfoliation_energy_meV_per_Å2": 14.9, "exfoliation_energy_meV_per_atom": 32, "layer_band_gap_eV": 1.27, "layer_gap_is_direct": null, "layer_least_direct_gap_eV": 1.37, "layer_least_direct_gap_at": "Γ", "layer_band_gap_hse06_eV": 1.57, "layer_ionisation_energy_eV": 4.55, "layer_electron_affinity_eV": 3.28, "layer_magnetic_order": "none", "layer_thickness_between_outermost_nuclei_Å": 7.93, "layer_strain_when_freed_percent": 0.0, "layer_spacing_in_the_crystal_Å": 11.26, "shortest_contact_between_layers_Å": 4.01}, "ground_state": {"method": "r²SCAN+rVV10", "program": "dft", "energy_above_hull_meV_per_atom": 12, "magnetic_order": "none"}, "notes_on_the_results": {"notes": ["The layer's gap comes out indirect, with its valence top at Γ and its conduction bottom at M, but by under 0.1 eV, too little for the method to settle.", "In HSE06, by the DFT code, at the same positions and without spin–orbit coupling, the layer's gap is 1.57 eV, direct or nearly so. The crystal's gap in HSE06 is 1.38 eV.", "The remaining notes are on the crystal's structure and ground state.", "At its size, the gap in r²SCAN+rVV10 is typically 20 to 40% too narrow, by our tests, and can be under half the real one."]}, "run_times": {"this_property": ["r²SCAN+rVV10 single point, 5 runs (6 atoms): from 7 s to 13 s (both of those: 108 k-points) on 4 vCPUs (AMD EPYC), summing to 53 s.", "r²SCAN+rVV10 relaxation in a fixed cell, 2 runs (6 atoms, 36 k-points, cell with vacuum): 8 s (2 steps) and 12 s (4 steps) on 4 vCPUs (AMD EPYC).", "r²SCAN+rVV10 single point with band energies, 2 runs (6 atoms, 36 k-points, cell with vacuum): 15 s (bands at 42 k-points) and 17 s (bands at 52 k-points) on 4 vCPUs (AMD EPYC).", "HSE06 single point with band energies, 2 runs (6 atoms, 98 k-points): 15 s (bands at 2 k-points) and 30 s (bands at 1 k-point, cell with vacuum) on 16 vCPUs (AMD EPYC).", "Together these used 19 vCPU-minutes."]}}